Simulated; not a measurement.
{"formula": "Ni3RhPt4", "space_group": "I4/mmm", "property": "optical response and colour of a metal", "method": {"name": "r²SCAN", "program": "dft", "known_error": "In our tests on 21 metals, its reflectance near 633 nm missed the measured one by 4 percentage points in the median, but by 19 to 28 in copper, TiN and AuAl₂, and in an earlier test by 38 in VN."}, "notes": ["The spectrum is that of independent particles, without local fields or spin–orbit coupling. The free electrons' damping isn't calculated, but taken as 0.1 eV. The transitions between bands are smeared by 0.1 eV, and their lifetimes, which would smooth peaks and dips, are left out.", "A reflectance is a flat surface's at normal incidence, and the colour is that of its mirror reflection in daylight. They and ε are means over polarisations. The film is free-standing and has that mean ε, and the sunlight is AM1.5G. The sphere is far smaller than the wavelength, and a value for a range is a mean over photon energy.", "These are the figures of the magnetic order that is given, and can change much with that order. The plasma energy and colour can be far off if the moments are false.", "The lowest plasmon is taken as the first energy at which ε₁ rises through zero with an ε₂ under 2, or under 5 if that zero is sharp. The strongest peak of energy loss can lie far higher. Over 8 eV ε₁ often grazes zero, so the plasmon can be many eV wide, and another zero could have counted. Its energy hasn't been tested against measurement.", "The remaining notes are on the crystal's structure and ground state.", "r²SCAN can give a metal moments that are too large, or that the real one lacks, and can choose the wrong order."], "values": {"unscreened_plasma_energy_of_free_electrons_eV": 5.63, "least_unscreened_plasma_energy_over_polarisations_eV": 5.07, "polarisation_of_plasmon_and_onset": "across c", "lowest_plasmon_eV": 22.55, "interband_onset_eV": null, "reflectance_percent": {"450 nm": 68, "550 nm": 71, "633 nm": 74, "650 nm": 74}, "permittivity_at_633_nm": {"ε1": -20, "ε2": 27}, "interband_ε2": {"0.5 eV": 109, "0.75 eV": 82, "1 eV": 66, "1.25 eV": 44, "1.5 eV": 37, "2 eV": 25, "3 eV": 13, "5 eV": 5.0}, "plasmonic_quality_−ε1/ε2_at_633_nm": 0.74, "colour_CIELAB": {"L*": 88, "a*": 1, "b*": 3, "C*": 3}, "sunlight_absorbed_by_an_opaque_piece_percent": 25, "daylight_through_a_10_nm_film_percent": 17, "width_of_hyperbolic_range_eV": 0.0, "absorption_of_a_small_sphere_in_water_um2_per_um3": {"400 to 700 nm": 11, "700 to 1350 nm": 2.6}, "mean_interband_ε2_from_800_to_2500_nm": 64}, "structure": {"cell": {"a": 3.824, "c": 14.808}, "sites": [["Ni", "2a", 0, 0, 0], ["Ni", "4e", 0, 0, 0.249], ["Rh", "2b", 0, 0, 0.5], ["Pt", "8g", 0, 0.5, 0.1292]], "relaxed_in": "r²SCAN", "starting_structure": "a calculated one from the Alexandria database"}, "ground_state": {"method": "r²SCAN", "program": "dft", "energy_above_hull_meV_per_atom": 17, "magnetic_order": "ferromagnetic"}, "notes_on_the_results": {"notes": ["The free electrons' plasma energy is 5.63 eV (5.9 across c and 5.1 along c). The plasmon is given for light polarised across c, where the crystal conducts best. That polarisation's ε₁ first rises through zero at 7.98 eV, but with an ε₂ of 3.1 that is too damped to count as a plasmon. With such a loss a zero counts only if its width is under a fifth of its energy, and this one's width is 4.04 eV. The lowest zero that is sharp, or has little loss, is the plasmon at 22.55 eV.", "For light polarised across c, the ε₂ of the transitions between bands is already over 1 at 0.3 eV, the lowest energy that is looked at, so no onset is given. A clear window, in which it stays under 1 just above the plasmon, is looked for only where the plasmon lies under 5 eV.", "At 633 nm, depending on the polarisation, it reflects 75% across c and 72% along c, a contrast of 2 points by the unrounded values.", "The absorption of a small sphere of it in water has no strong, clear peak between 0.5 and 5 eV, but rises to 106 μm² per μm³ by 5 eV. The sphere's plasmon needs ε₁ near −3.5 and a small ε₂.", "From 6.84 eV to 7.97 eV, ε₁ is negative for one polarisation and positive for another. But to count as hyperbolic it has to be larger in size than ε₂ in both, and no such range is 0.05 eV wide. Within that stretch it comes nearest at 7.63 eV, where ε is −0.46 + 3.5i across c and 0.45 + 3.5i along c."]}, "run_times": {"this_property": ["r²SCAN single point with independent-particle optics (8 atoms, 784 k-points, 392-point k-mesh for the optics, 150 bands, k·p interpolation between the k-points, spin-polarised): 5.3 min on 4 vCPUs (Intel Xeon)."]}}